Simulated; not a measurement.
{"material": "WSe₂ on BiOI", "family": "stacked monolayers of unlike semiconductors", "design": {"first": "BiOI", "second": "WSe2"}, "what": "The band offsets of one monolayer on another. The barrier for an electron is the second sheet's conduction edge less the first's, and for a hole the first's valence edge less the second's. Where a sheet's two faces are of different elements, the one named last faces the other sheet. A polar sheet's free structure may be given either way up. No sheet's stability was tested. Structures are Cartesian, in Å.", "method": "Each free sheet is relaxed in r²SCAN+rVV10 within its structure type, after a rough relaxation in PBEsol. Its band edges against the vacuum are HSE06's, with r²SCAN's shift by spin–orbit coupling. A slightly strained common cell, relaxed in r²SCAN+rVV10, adds the dipole that joining makes. It stands for a twisted or incommensurate stack, on which the spacing and binding depend. The sheets' mixing of states and screening of each other are left out, as are excitons, and an alloy is one ordered cell. All is in VASP, without spin polarisation.", "check_against_measurements": {"summary": "No barrier for electrons was scored against a measurement in this family. Five between dichalcogenides of Mo, W or Pt were missed by 0.07 eV on average (Baranowski 2017, Li 2021, Catanzaro 2023, Zhao 2024, Zhang 2025). The one that was found for another sheet, from MoS₂ into BN, is converted from two measurements for holes that disagree (Xing 2020, Huberich 2026), and the calculation is 1.3 eV under their mean. The barrier for holes failed its check, mostly through doubtful measurements that it missed by up to 2.8 eV, as from WSe₂ into SnS₂ (Zribi 2019). It was 0.4 to 0.5 eV too small into BN from three dichalcogenides (Ulstrup 2019, Sushko 2020, Magorrian 2022), and 0.4 too large from MoSe₂ into PbI₂ (Xiao 2020). From WS₂ into GaS it is 0.97 eV, against 0.58 for stoichiometric GaS and 0.92 for a sulphur-poor film (Lu 2021). The least change below is a guess from those misses. No binding energy was checked.", "properties": {"barrier for electrons": {"bar": "unchecked", "least_change_taken_as_resolved": "0.6 eV"}}, "failed": {"barrier for holes": "an error in a change of 1.12 eV, against a bar of 0.35 and 1.07 for predicting no change, mostly through three doubtful measurements among nine"}}, "first": {"name": "BiOI", "formula": "BiOI", "structure_type": "square, like PbFCl", "edges_against_the_facing_vacuum_eV": {"r2SCAN": {"valence": -6.579, "conduction": -4.633}, "HSE06": {"valence": -6.897, "conduction": -4.55}, "HSE06_with_spin_orbit_shift": {"valence": -6.764, "conduction": -4.75}}, "edges_in_this_cell's_zone": ["0.72 Å⁻¹ from Γ", "Γ"], "gap_eV": 2.015, "least_direct_gap_eV": 2.223, "vacuum_rise_from_far_to_facing_side_eV": 0.0, "before_relaxing": {"symbols": ["I", "Bi", "O", "O", "Bi", "I"], "cell": [[3.876, 0.0, 0.0], [0.0, 3.876, 0.0], [0.0, 0.0, 19.9368]], "positions": [[0.0, 1.938, 7.0], [1.938, 0.0, 8.76], [0.0, 0.0, 9.9684], [1.938, 1.938, 9.9684], [0.0, 1.938, 11.1768], [1.938, 0.0, 12.9368]]}, "relaxed": {"symbols": ["I", "Bi", "O", "O", "Bi", "I"], "cell": [[3.985618, 0.0, 0.0], [0.0, 3.985618, 0.0], [0.0, 0.0, 20.15676]], "positions": [[0.0, 1.992809, 7.0], [1.992809, 0.0, 8.855105], [0.0, 0.0, 10.07838], [1.992809, 1.992809, 10.07838], [0.0, 1.992809, 11.301655], [1.992809, 0.0, 13.15676]]}}, "second": {"name": "WSe2", "formula": "WSe2", "structure_type": "trigonal prisms, like MoS₂", "edges_against_the_facing_vacuum_eV": {"r2SCAN": {"valence": -5.308, "conduction": -3.622}, "HSE06": {"valence": -5.493, "conduction": -3.472}, "HSE06_with_spin_orbit_shift": {"valence": -5.248, "conduction": -3.527}}, "edges_in_this_cell's_zone": ["K", "K"], "gap_eV": 1.72, "least_direct_gap_eV": 1.72, "vacuum_rise_from_far_to_facing_side_eV": -0.0, "before_relaxing": {"symbols": ["Se", "W", "Se"], "cell": [[3.3667, 0.0, 0.0], [-1.68335, 2.915648, 0.0], [0.0, 0.0, 17.362545]], "positions": [[-0.0, 1.943765, 7.0], [0.0, 0.0, 8.681272], [-0.0, 1.943765, 10.362545]]}, "relaxed": {"symbols": ["Se", "W", "Se"], "cell": [[3.304491, 0.0, 0.0], [-1.652245, 2.861773, 0.0], [0.0, 0.0, 17.333978]], "positions": [[-0.0, 1.907849, 7.0], [-0.0, 0.0, 8.666989], [-0.0, 1.907849, 10.333978]]}}, "alignment": "type II, with electrons in BiOI and holes in WSe₂, 0.45 eV apart", "barriers_from_first_into_second_eV": {"electron": 1.268, "hole": -1.562}, "stack": {"principal_strains": [[-0.0021, -0.0108], [0.0112, 0.0021]], "spacing_A": 3.66, "rigid_binding_meV_per_A2": 14.03, "rise_of_second_sheet_by_the_dipole_eV": 0.045, "before_relaxing": {"symbols": ["I", "Bi", "O", "O", "Bi", "I", "I", "Bi", "O", "O", "Bi", "I", "I", "Bi", "O", "O", "Bi", "I", "I", "Bi", "O", "O", "Bi", "I", "I", "Bi", "O", "O", "Bi", "I", "I", "Bi", "O", "O", "Bi", "I", "I", "Bi", "O", "O", "Bi", "I", "I", "Bi", "O", "O", "Bi", "I", "I", "Bi", "O", "O", "Bi", "I", "I", "Bi", "O", "O", "Bi", "I", "I", "Bi", "O", "O", "Bi", "I", "Se", "W", "Se", "Se", "W", "Se", "Se", "W", "Se", "Se", "W", "Se", "Se", "W", "Se", "Se", "W", "Se", "Se", "W", "Se", "Se", "W", "Se", "Se", "W", "Se", "Se", "W", "Se", "Se", "W", "Se", "Se", "W", "Se", "Se", "W", "Se", "Se", "W", "Se", "Se", "W", "Se", "Se", "W", "Se", "Se", "W", "Se", "Se", "W", "Se"], "cell": [[8.827892, 0.0, 0.0], [-3.654851, 19.538689, 0.0], [0.0, 0.0, 26.964738]], "positions": [[6.157035, 3.552489, 7.0], [5.257378, 6.216856, 8.855105], [7.028579, 5.328733, 10.07838], [4.385834, 4.440611, 10.07838], [6.157035, 3.552489, 11.301655], [5.257378, 6.216856, 13.15676], [4.413946, 0.0, 7.0], [3.51429, 2.664367, 8.855105], [5.28549, 1.776244, 10.07838], [2.642745, 0.888122, 10.07838], [4.413946, 0.0, 11.301655], [3.51429, 2.664367, 13.15676], [4.357721, 8.881222, 7.0], [3.458065, 11.545589, 8.855105], [5.229266, 10.657467, 10.07838], [2.586521, 9.769344, 10.07838], [4.357721, 8.881222, 11.301655], [3.458065, 11.545589, 13.15676], [2.614633, 5.328733, 7.0], [1.714976, 7.9931, 8.855105], [3.486177, 7.104978, 10.07838], [0.843432, 6.216856, 10.07838], [2.614633, 5.328733, 11.301655], [1.714976, 7.9931, 13.15676], [0.871544, 1.776244, 7.0], [-0.028112, 4.440611, 8.855105], [1.743089, 3.552489, 10.07838], [7.928236, 2.664367, 10.07838], [0.871544, 1.776244, 11.301655], [-0.028112, 4.440611, 13.15676], [4.301497, 17.762444, 7.0], [7.056691, 0.888122, 8.855105], [0.0, 0.0, 10.07838], [2.530296, 18.650567, 10.07838], [4.301497, 17.762444, 11.301655], [7.056691, 0.888122, 13.15676], [2.558408, 14.209955, 7.0], [1.658752, 16.874322, 8.855105], [3.429953, 15.9862, 10.07838], [0.787207, 15.098078, 10.07838], [2.558408, 14.209955, 11.301655], [1.658752, 16.874322, 13.15676], [0.81532, 10.657467, 7.0], [-0.084337, 13.321833, 8.855105], [1.686864, 12.433711, 10.07838], [-0.955881, 11.545589, 10.07838], [0.81532, 10.657467, 11.301655], [-0.084337, 13.321833, 13.15676], [-0.927769, 7.104978, 7.0], [-1.827426, 9.769344, 8.855105], [-0.056225, 8.881222, 10.07838], [6.128922, 7.9931, 10.07838], [-0.927769, 7.104978, 11.301655], [-1.827426, 9.769344, 13.15676], [-0.983994, 15.9862, 7.0], [-1.88365, 18.650567, 8.855105], [-0.112449, 17.762444, 10.07838], [-2.755194, 16.874322, 10.07838], [-0.983994, 15.9862, 11.301655], [-1.88365, 18.650567, 13.15676], [6.10081, 12.433711, 7.0], [5.201153, 15.098078, 8.855105], [-1.855538, 14.209955, 10.07838], [4.329609, 13.321833, 10.07838], [6.10081, 12.433711, 11.301655], [5.201153, 15.098078, 13.15676], [1.052434, 17.175896, 19.964738], [-0.199173, 18.623206, 18.297749], [1.052434, 17.175896, 16.63076], [4.198112, 16.090413, 19.964738], [2.946505, 17.537723, 18.297749], [4.198112, 16.090413, 16.63076], [-1.484102, 15.00493, 19.964738], [-2.735709, 16.452241, 18.297749], [-1.484102, 15.00493, 16.63076], [1.661576, 13.919448, 19.964738], [0.409969, 15.366758, 18.297749], [1.661576, 13.919448, 16.63076], [4.807254, 12.833965, 19.964738], [3.555647, 14.281275, 18.297749], [4.807254, 12.833965, 16.63076], [-0.87496, 11.748482, 19.964738], [-2.126567, 13.195792, 18.297749], [-0.87496, 11.748482, 16.63076], [2.270718, 10.662999, 19.964738], [1.019111, 12.11031, 18.297749], [2.270718, 10.662999, 16.63076], [5.416396, 9.577517, 19.964738], [4.164789, 11.024827, 18.297749], [5.416396, 9.577517, 16.63076], [-0.265818, 8.492034, 19.964738], [-1.517426, 9.939344, 18.297749], [-0.265818, 8.492034, 16.63076], [2.87986, 7.406551, 19.964738], [1.628252, 8.853862, 18.297749], [2.87986, 7.406551, 16.63076], [6.025538, 6.321069, 19.964738], [4.773931, 7.768379, 18.297749], [6.025538, 6.321069, 16.63076], [0.343323, 5.235586, 19.964738], [-0.908284, 6.682896, 18.297749], [0.343323, 5.235586, 16.63076], [3.489001, 4.150103, 19.964738], [2.237394, 5.597414, 18.297749], [3.489001, 4.150103, 16.63076], [6.634679, 3.064621, 19.964738], [5.383072, 4.511931, 18.297749], [6.634679, 3.064621, 16.63076], [0.952465, 1.979138, 19.964738], [-0.299142, 3.426448, 18.297749], [0.952465, 1.979138, 16.63076], [4.098143, 0.893655, 19.964738], [2.846536, 2.340965, 18.297749], [4.098143, 0.893655, 16.63076], [3.58897, 19.346861, 19.964738], [5.992214, 1.255483, 18.297749], [3.58897, 19.346861, 16.63076], [-2.093244, 18.261378, 19.964738], [0.31, 0.17, 18.297749], [-2.093244, 18.261378, 16.63076]]}, "relaxed": {"symbols": ["I", "Bi", "O", "O", "Bi", "I", "I", "Bi", "O", "O", "Bi", "I", "I", "Bi", "O", "O", "Bi", "I", "I", "Bi", "O", "O", "Bi", "I", "I", "Bi", "O", "O", "Bi", "I", "I", "Bi", "O", "O", "Bi", "I", "I", "Bi", "O", "O", "Bi", "I", "I", "Bi", "O", "O", "Bi", "I", "I", "Bi", "O", "O", "Bi", "I", "I", "Bi", "O", "O", "Bi", "I", "I", "Bi", "O", "O", "Bi", "I", "Se", "W", "Se", "Se", "W", "Se", "Se", "W", "Se", "Se", "W", "Se", "Se", "W", "Se", "Se", "W", "Se", "Se", "W", "Se", "Se", "W", "Se", "Se", "W", "Se", "Se", "W", "Se", "Se", "W", "Se", "Se", "W", "Se", "Se", "W", "Se", "Se", "W", "Se", "Se", "W", "Se", "Se", "W", "Se", "Se", "W", "Se", "Se", "W", "Se"], "cell": [[8.827892, 0.0, 0.0], [-3.654851, 19.538689, 0.0], [0.0, 0.0, 27.183302]], "positions": [[6.156777, 3.553214, 7.000322], [5.257975, 6.216318, 8.866955], [7.029392, 5.328541, 10.097952], [4.381728, 4.442542, 10.100987], [6.160522, 3.550617, 11.33319], [5.243235, 6.216019, 13.189527], [4.41375, -0.000186, 7.001182], [3.513398, 2.66615, 8.866485], [5.284906, 1.777446, 10.097511], [2.643071, 0.88944, 10.100585], [4.411358, 0.003588, 11.330951], [3.511329, 2.660428, 13.202422], [4.357463, 8.881731, 7.001043], [3.457631, 11.546986, 8.867646], [5.228536, 10.6575, 10.100716], [2.586345, 9.769335, 10.103364], [4.357362, 8.882193, 11.332273], [3.463791, 11.547305, 13.203948], [2.61393, 5.32963, 7.0], [1.715406, 7.99244, 8.866667], [3.484501, 7.104885, 10.098398], [0.841852, 6.217873, 10.102309], [2.618374, 5.328768, 11.332476], [1.706914, 7.998036, 13.202765], [0.871201, 1.77619, 7.000627], [-0.028271, 4.440997, 8.866446], [1.74341, 3.553155, 10.098263], [7.927325, 2.665524, 10.099294], [0.871762, 1.777868, 11.333187], [-0.035196, 4.430272, 13.191967], [4.30178, 17.762828, 7.00054], [7.057703, 0.887933, 8.866566], [-0.000982, 0.000663, 10.098724], [2.532642, 18.650262, 10.101275], [4.298679, 17.762395, 11.330502], [7.05345, 0.898718, 13.195409], [2.558708, 14.21026, 7.000122], [1.65839, 16.874781, 8.867268], [3.431194, 15.985393, 10.099128], [0.788878, 15.096466, 10.10109], [2.55814, 14.209605, 11.333568], [1.671416, 16.870197, 13.186079], [0.815432, 10.657489, 7.000998], [-0.083979, 13.321273, 8.866529], [1.687355, 12.435366, 10.098623], [-0.955579, 11.546191, 10.101241], [0.813456, 10.657445, 11.335082], [-0.084991, 13.322934, 13.206844], [-0.927634, 7.105783, 7.000346], [6.999807, 9.770886, 8.867462], [-0.056312, 8.88088, 10.100554], [6.128661, 7.993638, 10.101448], [-0.925065, 7.10653, 11.331318], [7.006161, 9.771775, 13.206717], [-0.983626, 15.986746, 7.000338], [-1.884371, 18.651221, 8.867483], [-0.112244, 17.76152, 10.097486], [-2.75545, 16.872608, 10.100395], [-0.985726, 15.984052, 11.330271], [-1.87818, 18.658346, 13.179952], [6.100151, 12.433512, 7.000367], [5.200918, 15.098743, 8.865529], [-1.855796, 14.212282, 10.099279], [4.330765, 13.322934, 10.101969], [6.099075, 12.435234, 11.336262], [5.206446, 15.093258, 13.204209], [1.050335, 17.172471, 20.183302], [-0.201811, 18.625843, 18.52619], [1.048823, 17.179835, 16.872101], [4.197372, 16.086094, 20.181256], [2.943345, 17.536731, 18.525927], [4.195334, 16.096086, 16.859792], [-1.483064, 15.000355, 20.177611], [-2.739562, 16.448235, 18.522103], [-1.482109, 15.008178, 16.852114], [1.663493, 13.916262, 20.174461], [0.407277, 15.364663, 18.517719], [1.667013, 13.921806, 16.851225], [4.808844, 12.832186, 20.173015], [3.554572, 14.281569, 18.51475], [4.810891, 12.835262, 16.851492], [-0.874892, 11.747073, 20.172667], [-2.127591, 13.196122, 18.512588], [-0.875503, 11.745051, 16.852055], [2.269951, 10.662593, 20.173667], [1.016595, 12.110387, 18.512099], [2.267102, 10.658097, 16.85334], [5.416224, 9.579844, 20.176134], [4.161065, 11.025011, 18.512428], [5.412371, 9.57425, 16.852926], [-0.264773, 8.495787, 20.179215], [-1.521081, 9.93795, 18.513312], [-0.265295, 8.488302, 16.854015], [2.880841, 7.407596, 20.180996], [1.625763, 8.851877, 18.51615], [2.888293, 7.402773, 16.861596], [6.025807, 6.31846, 20.182135], [4.77377, 7.769128, 18.522315], [6.036156, 6.323229, 16.87075], [0.344248, 5.230554, 20.181035], [-0.906279, 6.686362, 18.527164], [0.349422, 5.243969, 16.868529], [3.490369, 4.145052, 20.17687], [2.238957, 5.598825, 18.524032], [3.490377, 4.157738, 16.85598], [6.636741, 3.061917, 20.17274], [5.382262, 4.510787, 18.517196], [6.634483, 3.067005, 16.846535], [0.955051, 1.981059, 20.172467], [-0.300995, 3.425645, 18.511732], [0.953018, 1.977327, 16.844462], [4.100182, 0.898243, 20.175243], [2.844964, 2.341025, 18.508867], [4.100336, 0.887035, 16.849888], [3.588501, 19.349084, 20.179046], [5.990508, 1.25555, 18.511866], [3.592225, 19.337388, 16.86283], [-2.095792, 18.259963, 20.182516], [0.307891, 0.171982, 18.519365], [-2.092686, 18.256274, 16.874607]]}}, "run_times": ["r²SCAN+rVV10 relaxation of a free sheet in VASP, on 8×8 k-points (6 atoms): 801 s on 16 vCPUs (AMD EPYC).", "r²SCAN and HSE06 bands of a free sheet in VASP, on 12×12 k-points (6 atoms): 904 s on 16 vCPUs (AMD EPYC).", "r²SCAN bands of a free sheet with spin–orbit coupling in VASP, on 24×24 k-points (6 atoms): 662 s on 16 vCPUs (AMD EPYC).", "r²SCAN+rVV10 relaxation of a free sheet in VASP, on 10×10 k-points (3 atoms): 314 s on 16 vCPUs (Intel Xeon).", "r²SCAN and HSE06 bands of a free sheet in VASP, on 18×18 k-points (3 atoms): 209 s on 16 vCPUs (Intel Xeon).", "r²SCAN bands of a free sheet with spin–orbit coupling in VASP, on 36×36 k-points (3 atoms): 575 s on 16 vCPUs (AMD EPYC).", "r²SCAN+rVV10 search for the stack's spacing in VASP, on 3×2 k-points (120 atoms): 4,947 s on 60 vCPUs (AMD EPYC).", "r²SCAN+rVV10 relaxation of the stack in VASP, on 3×2 k-points (120 atoms): 4,443 s on 60 vCPUs (Intel Xeon).", "r²SCAN+rVV10 energy and dipole of the stack in VASP, on 3×2 k-points (120 atoms): 3,795 s on 60 vCPUs (AMD EPYC).", "r²SCAN+rVV10 energy and dipole of the stack's lower sheet in VASP, on 3×2 k-points (66 atoms): 1,236 s on 60 vCPUs (Intel Xeon).", "r²SCAN+rVV10 energy and dipole of the stack's upper sheet in VASP, on 3×2 k-points (54 atoms): 1,287 s on 60 vCPUs (Intel Xeon)."]}